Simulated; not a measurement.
{"formula": "Y2TiO5", "space_group": "Pnma", "property": "point defect", "of": {"defect": "Cl on O's site", "site": ["O", "4c", 0.4944, 0.25, 0.1052]}, "method": {"name": "r²SCAN supercell at one k-point, searched from several starting structures in PBEsol, corrected for its size, and set against HSE06's band edges", "program": "VASP 6.6.1, with our DFT code for the band edges and the permittivity, and pydefect 0.10.1 for the correction", "known_error": "Twenty donors' levels were 0.15 eV from measured ones on average, but the seven deeper than 0.1 eV were 0.4 off and the worst 1.4; formation energies were 0.5 eV off for Schottky and Frenkel pairs, nearly all in halides, and a like calculation of neutral oxygen vacancies was 0.8 eV off."}, "notes": ["Charges from +1 to −1 were calculated, in a supercell of 96 atoms whose images lie 10.3 Å apart. There, at one mean-value k-point, away from Γ, VASP relaxed ten defect structures with PBEsol, and then, with r²SCAN, the best at each charge that the defect held. A relaxation stops, often at its first step in the second functional, once it is predicted to gain under 4 meV more in the first or 8 meV in the second, and that gain is counted. One that runs out of steps may have up to 50 meV left. The size correction (after Kumagai and Oba) uses a static permittivity of 12.9 to 17.0 by axis. Of three sites it is on the one that is lowest at a charge of +1, by 1.09 and 1.20 eV in PBEsol. Its other charges were started only there, and on another site its levels may differ. Of the five sites that O has, only three were calculated.", "Only the nearest neighbours are listed, so longer bonds may be left out. In such a compound of Ti, HSE06's gap may be too wide as well as too narrow, and the levels' depths err with it. The edges' error also passes into the formation energies of charged states, and of those with a shallow or localised carrier.", "The remaining notes are on the crystal's structure and ground state.", "In a wide-gap oxide of Ti, V, Nb, Ta, Mo or W, the gap in r²SCAN is typically 0 to 15% below the measured edge of absorption, by our tests."], "caution": "Some of these results are doubtful; see the notes after them.", "values": {"host_band_gap_eV": 5.19, "stable_charges": [1, 0], "further_charges_may_be_stable": true, "transition_levels": [{"charges": "+1/0", "above_valence_band_eV": 4.3, "below_conduction_band_eV": 0.89, "kind": "electron localised at the defect"}], "formation_energy_with_fermi_level_at_valence_band_top_eV": {"+1": -2.53, "0": 1.77}, "formation_energy_with_fermi_level_in_mid_gap_eV": 0.07, "growth_for_these_energies": {"favours_the_defect": "most", "chemical_potentials_from_elements_at_0_K_eV": {"Cl": -2.87, "O": -4.71}, "in_equilibrium_with": ["solid TiO from the Materials Project", "solid YOCl from the Materials Project"]}, "unpaired_electrons": {"+1": 0, "0": 1}, "capture_of_a_carrier": {"charge_before": 0, "captures": "hole", "zero_phonon_line_eV": 4.3, "relaxation_energy_eV": 0.94, "mean_phonon_energy_meV": 78, "huang_rhys_factor": 12.1, "classical_barrier_to_nonradiative_capture_eV": 3.01, "emission_peak_if_radiative_eV": 3.36, "emission_width_at_300_K_eV": 0.67}}, "structure": {"cell": {"a": 10.34, "b": 3.687, "c": 11.242}, "sites": [["Y", "4c", 0.1158, 0.25, 0.2232], ["Y", "4c", 0.1363, 0.25, 0.5563], ["Ti", "4c", 0.1735, 0.25, 0.8809], ["O", "4c", 0.0063, 0.25, 0.846], ["O", "4c", 0.2248, 0.25, 0.0429], ["O", "4c", 0.256, 0.25, 0.7299], ["O", "4c", 0.2653, 0.25, 0.3836], ["O", "4c", 0.4944, 0.25, 0.1052]], "relaxed_in": "r²SCAN", "starting_structure": "a calculated one from the Materials Project"}, "ground_state": {"method": "r²SCAN", "program": "our DFT code", "energy_above_hull_meV_per_atom": 0, "magnetic_order": "none"}, "notes_on_the_results": {"notes": ["Aligned by the mean electrostatic potential, HSE06's valence-band top lies 0.74 eV below r²SCAN's, and its conduction-band bottom 0.60 eV above r²SCAN's, whose gap is 3.85 eV with the supercell's settings. Unless it is said below, a deep level stays put while those edges move, so its depth changes by that edge's shift.", "At the level (+1/0) the electron is localised on a single Ti (one with 5 O neighbours). Its energy is taken from the orbital that it fills, in the distorted cell with that orbital empty, since r²SCAN would spread it out, and moves with the conduction-band bottom from r²SCAN to HSE06. It isn't known whether the defect can turn negative, since no starting structure put a second electron into the first one's distortion.", "At a charge of +1, it has 4 Y at 2.55 to 2.75 Å and 2 O at 2.85 to 2.88 Å, where O had 4 Y at 2.30 to 2.35 Å and 2 O at 2.80 to 2.87 Å, and lies 0.3 Å off the site. At a charge of 0 the defect has the localised electron. 85% of its orbital is on one Ti. The Ti's 5 bonds to O, of 1.78 to 1.96 Å, lengthen by between 0.03 and 0.10 Å.", "At a charge of 0 the defect can capture a hole from the valence-band top, which frees 4.30 eV. The atoms then move, by 1.5 amu^½ Å in mass-weighted distance, and give 0.94 eV to phonons, so the emission peaks at 3.36 eV. Of that relaxation, 0.29 eV is the correction for the cell's size, mostly for the ions' polarisation beyond it. The motion and its forces are only those within the cell. By the forces that set off that motion, the phonons' mean energy is 78 meV, and so the Huang–Rhys factor is 12. That makes the band 0.64 eV wide at half its height in the cold, and 0.67 eV at 300 K. The two states' parabolas cross 3.0 eV up, which is the classical barrier to capture without light. Any error in HSE06's gap passes into these energies. Stiff modes rule the phonons' mean energy, so the Huang–Rhys factor is a lower bound. The hole is taken from its band's edge, though by this method it first traps itself in this crystal, by 0.65 eV, which would lower the zero-phonon line by as much. In our tests in GaN, this method's emission peaks were 0.15 to 0.9 eV too low.", "At a charge of −1 the extra electrons spread widely from each of the search's usual starting structures that settled in PBEsol, whose conduction band lies too low. So four distorted starting structures were relaxed again at a k-point where that band lies 0.20 eV higher. None gave a settled structure with those electrons localised in the gap. A DX centre isn't ruled out.", "By this method an electron also traps itself in the perfect crystal, by 0.62 eV, so no more than the rest of its depth binds it to the defect.", "Cl₂ and O₂ are taken as no richer than at 1000 K and 1 bar, and all else is at 0 K. With the Fermi level less than 2.53 eV above the valence-band top its energy is below zero, so it would form until it had pushed the Fermi level back."]}, "run_times": {"this_property": ["Our DFT code, r²SCAN single point (32 atoms, 24 k-points): 18 s on 4 vCPUs (AMD EPYC).", "Our DFT code, HSE06 single point with band energies (32 atoms, 12 k-points, bands at 3 k-points): 1.8 min on 16 vCPUs (AMD EPYC).", "Our DFT code, r²SCAN single point with band energies (32 atoms, 48 k-points, bands at 4 k-points): 40 s on 4 vCPUs (AMD EPYC).", "Our DFT code, r²SCAN DFPT Γ-point phonons, permittivity and Born charges with their ground state (32 atoms, 24 k-points, further k-points of its own for the field's response): 83 s on 16 vCPUs (AMD EPYC).", "pydefect, finite-size charge corrections, 16 runs: 2 to 6 s each on 4 vCPUs, summing to 50 s.", "Its runs, timed or not, include those on the perfect crystal, and any on an element, but not those behind its hull of competing phases."]}}